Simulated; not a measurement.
{"formula": "Be4B", "space_group": "P4/nmm", "property": "relaxed structure and ground state", "method": {"name": "rVV10", "program": "VASP 6.6.1", "in_general": "The crystal is relaxed with density functional theory in VASP, a plane-wave PAW code, using rVV10, a nonlocal van der Waals functional, with spin. DFT starts from a learned potential's guess (PET-MAD or PET-OMat) where that lies near the starting structure, and from the starting structure too where the guess goes far. A few collinear magnetic orders are tried wherever a moment survives, and the relaxation keeps the starting symmetry unless such an order lowers it. All this is at 0 K, for perfectly ordered crystals, without zero-point energy, spin–orbit coupling or a Hubbard U. VASP gives the energies, forces and stresses, and our own optimiser moves the atoms and the cell, with the stress corrected for the finite cutoff."}, "structure": {"origin_choice": 2, "cell": {"a": 3.341, "c": 6.979}, "sites": [["Be", "2a", 0.75, 0.25, 0], ["Be", "2c", 0.25, 0.25, 0.4815], ["Be", "4f", 0.75, 0.25, 0.3058], ["B", "2c", 0.25, 0.25, 0.1687]], "relaxed_in": "rVV10", "starting_structure": "a measured one from the Crystallography Open Database", "before_relaxation": {"space_group": "P4/nmm", "origin_choice": 2, "cell": {"a": 3.369, "c": 7.05}, "sites": [["Be", "2a", 0.75, 0.25, 0], ["Be", "2c", 0.25, 0.25, 0.481], ["Be", "4f", 0.75, 0.25, 0.304], ["B", "2c", 0.25, 0.25, 0.169]]}}, "values": {"volume_Å3_per_atom": 7.79, "density_g_per_cm3": 2.0, "formation_energy_eV_per_atom": 0.003, "band_gap_eV": 0.0, "magnetic_order": "none"}, "measured": ["Measured at an unlisted temperature: a = 3.369 Å and c = 7.050 Å (Becher and Schäfer, Zeitschrift für anorganische und allgemeine Chemie, 1962; COD 1511458). The relaxed volume is 2.6% smaller. In the measured cell, the relaxed fractional coordinates put every atom within 0.02 Å of its measured place."], "notes_on_the_results": {"notes": ["Relaxed Be₄B: space group P4/nmm, 10 atoms in the primitive cell, 7.79 Å³ per atom, 2.00 g/cm³", "Neighbours: Be1 has 4 B at 2.04 Å and 6 Be (2 at 2.13 and 4 at 2.36 Å) [BeB₄ tetrahedron]. Be2 has 12 Be (4 at 2.07, 4 at 2.23 and 4 at 2.38 Å) and 1 B at 2.18 Å. Be3 has 2 B at 1.93 Å and 9 Be at 2.07 to 2.36 Å. B has 9 Be (4 at 1.93, 4 at 2.04 and 1 at 2.18 Å).", "Formation energy: 0.003 eV per atom, from hcp Be (space group P6_3/mmc) and α-rhombohedral B (space group R-3m).", "Magnetism: no moments survive from a start with parallel spins.", "Band gap (rVV10): none, so it is a metal. The density of states at the Fermi level, averaged over about 0.1 eV, is 0.09 per eV per atom."]}, "run_times": {"this_calculation": ["VASP, rVV10 single point, 2 runs (10 atoms): 15 s (64 k-points, spin-polarised, light settings) and 33 s (576 k-points) on 16 vCPUs (AMD EPYC).", "The learned potential PET-OMat, finite-difference Hessian to precondition DFT's relaxation, 2 runs (10 atoms): 10 to 12 s each on 4 vCPUs (AMD EPYC).", "VASP, rVV10 relaxation, 2 runs (10 atoms): 71 s (576 k-points, 3 steps) and 3.1 min (216 k-points, 4 steps) on 16 vCPUs (AMD EPYC).", "VASP, rVV10 single point with band energies (10 atoms, 576 k-points, bands at 148 k-points): 42 s on 16 vCPUs (AMD EPYC).", "Together these used 94 vCPU-minutes."]}}